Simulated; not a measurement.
{"formula": "Sc4GeS3", "space_group": "I4/mmm", "property": "electric field gradients and quadrupole couplings", "method": {"name": "r²SCAN", "program": "dft", "known_error": "In our tests on 74 crystals, 83 quadrupole couplings of various elements lay typically 10% from the measured ones, and within 25% four times in five, though small ones can be far off."}, "notes": ["The gradients are for atoms at rest. Vzz is the tensor's principal value of largest size. A coupling is the size of eQVzz/h, for the isotope's tabulated quadrupole moment Q (Stone, IAEA, INDC(NDS)-0833, 2021). A site's number counts its element's sites in the structure's order."], "caution": "Some of these results are doubtful; see the notes after them.", "structure": {"cell": {"a": 5.289, "c": 10.602}, "sites": [["Sc", "4c", 0, 0.5, 0], ["Sc", "4e", 0, 0, 0.2484], ["Ge", "2a", 0, 0, 0], ["S", "2b", 0, 0, 0.5], ["S", "4d", 0, 0.5, 0.25]], "relaxed_in": "r²SCAN", "starting_structure": "a calculated one from the Alexandria database"}, "values": {"sites": {"Sc1": {"Vzz_1e21_V_per_m2": -3.99, "asymmetry": 0.02, "Vzz_axis": "at right angles to c (towards a neighbouring Ge)", "isotope": "45Sc", "quadrupole_coupling_size_MHz": 21.2, "highest_NQR_line_MHz": 4.55}, "Sc2": {"Vzz_1e21_V_per_m2": -2.0, "asymmetry": 0.0, "Vzz_axis": "along c (along its bonds to Ge and S)", "isotope": "45Sc", "quadrupole_coupling_size_MHz": 10.6, "highest_NQR_line_MHz": 2.28}, "Ge": {"Vzz_1e21_V_per_m2": -1.59, "asymmetry": 0.0, "isotope": "73Ge", "quadrupole_coupling_size_MHz": 7.55, "highest_NQR_line_MHz": 1.26}, "S1": {"Vzz_1e21_V_per_m2": 0.98, "asymmetry": 0.0, "isotope": "33S", "quadrupole_coupling_size_MHz": 1.65, "highest_NQR_line_MHz": 0.825}, "S2": {"Vzz_1e21_V_per_m2": -0.41, "asymmetry": 0.0, "isotope": "33S", "quadrupole_coupling_size_MHz": 0.686, "highest_NQR_line_MHz": 0.343}}}, "ground_state": {"method": "r²SCAN", "program": "dft", "energy_above_hull_meV_per_atom": 0, "magnetic_order": "none"}, "notes_on_the_results": {"notes": ["At Ge, S1 and S2, a coarser mesh of k-points may change the gradient by up to a quarter, or by 0.04 × 10²¹ V/m² where it is small."]}, "run_times": {"this_property": ["r²SCAN single point with electric field gradients (8 atoms, 3,200 k-points): 11 s on 16 vCPUs (AMD EPYC).", "r²SCAN single point with electric field gradients (8 atoms, 1,600 k-points): 18 s on 4 vCPUs (AMD EPYC).", "Together these used 4.1 vCPU-minutes."]}}